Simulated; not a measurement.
{"material": "amorphous SiO₂/largely crystalline HfO₂ with an oxide layer of 75% Nd and 25% In", "family": "dipole layers between amorphous silica and largely crystalline hafnia", "design": {"dopant": "In", "codopant": "Nd", "share": 75}, "added_cations_1e14_per_cm2": {"In": 1.81, "Nd": 5.44}, "method": "Learned potentials made this structure. NEP89 quenched the two films, and PET-MAD relaxed them, and then, with every mass set to 25 u, melted the middle of the stack at 5000 K, held it at 3200 K for 4.5 ps, cooled it to 1400 K in 9 ps and then to 100 K, and relaxed it. r²SCAN in our DFT code at 500 eV (PAW, Γ point, dipole correction) then relaxed it for up to 12 steps, towards 0.12 eV/Å. Atoms tagged 0 stayed where the potentials put them, and those tagged 2 moved as one body. The undoped stacks' and crystalline oxides' values were calculated beforehand in our DFT code, with the same PAW files. A threshold shift is the vacuum step of a blank, which is the same stack with a layer of HfO₂, less this stack's. The learned potential is poor for open 4f shells, so it melted La in place of Nd, and only the DFT relaxation tells the two apart. There Nd is trivalent, with its 4f electrons held in the core, so their levels are left out of the gap.", "check_against_measurements": "This method missed its check: for six elements, differences between mean shifts were 0.32 V off, where 0.25 was allowed and predicting no change gives 0.44. That supports a large change's direction, and not its size. The other quantities are unchecked. No measured shift was compared for In. No measured shift was compared for Nd.", "limits": "There is no silicon channel, gate metal or fixed charge, and the layer was put at the interface by hand. The potentials have no explicit long-range electrostatics. PET-MAD's energies favour large dipoles more than r²SCAN's do, so it probably exaggerates differences between layers. The slab's free faces can set its gap. The melt's height is fixed by an assumed volume for each oxide, which the added thickness mostly repeats.", "note": "This is one small glass. Its step scatters from glass to glass by 0.6 to 1.2 V, depending on the layer, so only the mean of many is a prediction. A state's shares are as our DFT code divides it among the atoms, and another division would give other shares.", "caution": "Some of these results are doubtful; see the notes after them.", "zero_of_the_shifts": "The blank only adds HfO₂ to HfO₂, which should shift nothing, yet its vacuum step lies 0.26 ± 0.05 V from that of the stack with no layer, for an unknown cause. So the zero of these shifts is unsure by about that much, and those from the blank were mostly more negative than the measured ones.", "threshold_shift_of_all_cells_V": {"mean": -0.506, "standard_error": 0.07, "cells": 128, "mean_from_the_stack_with_no_layer": -0.242}, "r2SCAN": {"vacuum_step_hafnia_less_silica_eV": -1.893, "slab_gap_eV": 3.657, "highest_filled_state_shares": {"O": 0.95, "Si": 0.03, "Hf": 0.0, "Nd": 0.02, "In": 0.0}, "lowest_empty_state_shares": {"O": 0.48, "Si": 0.01, "Hf": 0.13, "Nd": 0.33, "In": 0.05}, "threshold_shift_V": 0.191, "largest_force_left_eV_per_angstrom": 0.069, "dopants": {"In": {"effective_coordination_number": 4.49, "oxygen_bond_angstrom": 2.084, "share_of_its_oxygens_on_Si": 0.75, "share_of_its_oxygens_on_Hf": 0.25}, "Nd": {"effective_coordination_number": 5.69, "oxygen_bond_angstrom": 2.389, "share_of_its_oxygens_on_Si": 0.36, "share_of_its_oxygens_on_Hf": 0.75}}, "Si_O_Si_bridges": 41, "oxygens_on_one_Si": 14, "O_O_bonds": 0}, "structure_from_the_learned_potentials": {"cell_angstrom": [10.5, 10.5, 29.0], "elements": "O O O O O Si Si Si Si O Si Si O O O O O O O O Si Si O O Si Si O O O O Si O O Si Si O O Si O O Si Si Si Si O Si O O O O O O Si Si O O O Si O O O O O Si O O O O O Si O O Hf O Hf Hf Hf Hf O O O O O O O O O O O Hf O O O O O O O O O O O O O O Hf Hf Hf O O O O O Hf Hf Hf O O O O O Hf Hf Hf Hf Hf Hf O Hf O Hf Hf O O O O O Hf Hf O O Hf O O O O O O Nd In O In O O O O Nd O O Nd Nd Nd O Nd O", "tags": "01101001111001001110010101100011110000111111101110000111000000000011100122111121112121122122212112121221121221212121121212212222112211112122211211111111111111111111", "positions_angstrom": [[1.5, 6.109, 8.644], [8.232, 0.309, 12.501], [8.519, 8.805, 11.013], [9.453, 1.032, 5.317], [5.27, 8.208, 16.689], [4.208, 8.184, 6.322], [9.647, 2.476, 6.112], [9.446, 6.094, 13.267], [10.076, 8.506, 11.467], [0.316, 9.717, 12.24], [7.948, 4.956, 9.434], [3.072, 6.487, 8.511], [7.533, 4.379, 8.013], [9.138, 5.217, 11.986], [8.498, 3.562, 5.698], [2.8, 2.696, 7.636], [2.225, 1.682, 9.966], [0.318, 3.338, 10.939], [5.571, 9.759, 13.319], [9.347, 2.106, 7.675], [7.524, 4.675, 6.427], [9.322, 3.66, 11.544], [7.769, 8.031, 7.756], [2.893, 3.602, 11.751], [6.704, 9.218, 7.786], [0.048, 6.74, 8.974], [8.142, 6.59, 14.079], [3.265, 4.152, 5.552], [8.193, 6.123, 6.042], [9.105, 8.671, 5.516], [1.718, 2.545, 11.31], [4.812, 4.553, 13.533], [9.042, 0.567, 9.858], [5.461, 4.295, 15.017], [9.963, 10.041, 5.828], [0.976, 9.902, 5.309], [5.645, 8.907, 6.601], [2.952, 1.328, 8.501], [4.079, 10.026, 11.146], [1.423, 1.768, 12.704], [5.344, 6.031, 10.543], [4.03, 9.68, 12.765], [8.042, 10.366, 10.951], [4.465, 3.662, 12.162], [9.395, 5.704, 9.388], [2.338, 2.895, 6.08], [6.513, 0.384, 10.685], [3.923, 6.566, 9.908], [6.739, 5.993, 9.705], [3.351, 7.867, 7.675], [0.69, 3.065, 5.947], [9.98, 10.101, 7.451], [4.397, 5.188, 6.19], [5.137, 10.33, 9.95], [5.791, 9.085, 9.14], [5.173, 4.461, 10.966], [5.934, 4.643, 5.987], [2.359, 10.478, 5.924], [3.961, 5.355, 7.758], [3.424, 9.337, 5.502], [2.252, 0.192, 7.556], [2.692, 1.472, 5.329], [4.458, 0.77, 8.764], [8.807, 7.499, 6.649], [10.143, 7.243, 7.512], [4.354, 6.725, 5.575], [0.262, 7.862, 10.141], [8.184, 3.639, 10.369], [5.0, 2.19, 12.47], [9.003, 0.622, 8.232], [7.481, 0.161, 7.802], [10.219, 7.421, 12.703], [3.957, 5.02, 23.262], [5.107, 3.269, 23.687], [3.013, 8.576, 19.628], [5.114, 3.322, 17.996], [3.98, 6.768, 17.089], [10.087, 10.385, 17.04], [10.357, 3.279, 23.691], [2.333, 8.006, 17.748], [6.829, 2.058, 17.736], [6.79, 6.723, 20.095], [2.665, 3.277, 23.638], [8.964, 2.746, 12.809], [5.427, 5.02, 21.873], [1.459, 3.231, 19.869], [1.473, 6.78, 20.051], [5.426, 8.522, 21.871], [10.353, 10.278, 23.686], [7.921, 1.824, 19.519], [7.912, 10.276, 23.636], [7.954, 8.526, 21.679], [5.428, 1.523, 21.868], [3.084, 10.461, 13.827], [2.662, 10.274, 23.634], [1.718, 10.21, 20.086], [1.318, 1.306, 17.936], [2.706, 1.529, 21.678], [4.655, 3.196, 15.855], [2.704, 8.527, 21.674], [4.008, 1.546, 17.626], [5.104, 10.272, 23.683], [5.102, 6.77, 23.686], [6.732, 1.125, 15.275], [8.121, 2.361, 16.075], [1.292, 10.278, 22.16], [2.767, 4.967, 19.515], [7.955, 5.024, 21.681], [10.353, 6.775, 23.687], [10.252, 8.993, 18.537], [7.91, 6.779, 23.637], [9.059, 6.373, 18.668], [6.546, 3.273, 22.161], [0.273, 3.119, 18.131], [1.296, 3.279, 22.163], [7.005, 0.031, 19.829], [9.397, 3.994, 16.665], [7.957, 1.528, 21.68], [1.051, 10.007, 15.723], [7.914, 3.276, 23.638], [7.78, 5.048, 19.582], [3.955, 8.522, 23.259], [9.205, 8.525, 23.264], [0.462, 7.151, 18.276], [6.542, 6.772, 22.162], [9.208, 5.025, 23.265], [2.661, 6.777, 23.63], [3.96, 1.522, 23.262], [4.16, 10.104, 19.241], [1.066, 5.209, 15.835], [6.543, 10.274, 22.161], [0.176, 8.527, 21.874], [9.215, 3.498, 19.499], [6.633, 3.27, 20.038], [2.636, 6.407, 15.548], [3.975, 6.769, 19.256], [9.209, 1.528, 23.266], [2.837, 1.306, 19.394], [0.178, 1.531, 21.875], [2.706, 5.022, 21.676], [1.29, 6.776, 22.158], [3.95, 3.202, 19.64], [3.774, 4.826, 17.715], [0.176, 5.026, 21.872], [7.068, 3.892, 15.099], [8.166, 9.662, 17.108], [0.06, 5.335, 14.155], [1.591, 8.409, 14.228], [6.505, 1.147, 13.255], [3.552, 8.139, 13.053], [10.097, 1.033, 13.232], [5.446, 5.802, 15.668], [1.381, 3.286, 16.198], [9.566, 1.188, 15.302], [5.709, 6.959, 11.78], [2.612, 1.523, 15.573], [1.172, 5.124, 18.048], [9.28, 1.571, 17.903], [5.79, 7.406, 13.814], [8.007, 8.524, 19.304], [5.823, 10.363, 17.177], [6.668, 4.8, 17.93], [8.074, 5.887, 16.318], [10.435, 6.857, 16.346]]}, "structure_after_r2SCAN": {"cell_angstrom": [10.5, 10.5, 29.0], "elements": "O O O O O Si Si Si Si O Si Si O O O O O O O O Si Si O O Si Si O O O O Si O O Si Si O O Si O O Si Si Si Si O Si O O O O O O Si Si O O O Si O O O O O Si O O O O O Si O O Hf O Hf Hf Hf Hf O O O O O O O O O O O Hf O O O O O O O O O O O O O O Hf Hf Hf O O O O O Hf Hf Hf O O O O O Hf Hf Hf Hf Hf Hf O Hf O Hf Hf O O O O O Hf Hf O O Hf O O O O O O Nd In O In O O O O Nd O O Nd Nd Nd O Nd O", "tags": "01101001111001001110010101100011110000111111101110000111000000000011100122111121112121122122212112121221121221212121121212212222112211112122211211111111111111111111", "positions_angstrom": [[1.5, 6.109, 8.644], [8.235, 0.28, 12.478], [8.536, 8.791, 10.984], [9.453, 1.032, 5.317], [5.088, 8.374, 16.329], [4.208, 8.184, 6.322], [9.647, 2.476, 6.112], [9.353, 6.134, 13.167], [10.095, 8.503, 11.42], [0.345, 9.704, 12.203], [7.94, 4.972, 9.426], [3.072, 6.487, 8.511], [7.533, 4.379, 8.013], [9.012, 5.236, 11.913], [8.498, 3.562, 5.698], [2.8, 2.696, 7.636], [2.199, 1.684, 9.948], [0.275, 3.354, 10.92], [5.556, 9.796, 13.234], [9.347, 2.106, 7.675], [7.524, 4.675, 6.427], [9.269, 3.67, 11.507], [7.769, 8.031, 7.756], [2.859, 3.657, 11.658], [6.704, 9.218, 7.786], [0.05, 6.729, 8.962], [8.077, 6.719, 13.969], [3.265, 4.152, 5.552], [8.193, 6.123, 6.042], [9.105, 8.671, 5.516], [1.693, 2.579, 11.264], [4.774, 4.606, 13.382], [9.054, 0.562, 9.857], [5.45, 4.375, 14.836], [9.963, 10.041, 5.828], [0.976, 9.902, 5.309], [5.645, 8.907, 6.601], [2.952, 1.328, 8.501], [4.052, 10.031, 11.095], [1.42, 1.821, 12.678], [5.358, 6.074, 10.504], [4.011, 9.697, 12.707], [8.046, 10.347, 10.929], [4.441, 3.7, 12.03], [9.403, 5.694, 9.379], [2.338, 2.895, 6.08], [6.518, 0.375, 10.667], [3.924, 6.609, 9.896], [6.754, 6.039, 9.663], [3.351, 7.867, 7.675], [0.69, 3.065, 5.947], [9.98, 10.101, 7.451], [4.397, 5.188, 6.19], [5.136, 10.325, 9.929], [5.796, 9.074, 9.138], [5.162, 4.485, 10.838], [5.934, 4.643, 5.987], [2.359, 10.478, 5.924], [3.961, 5.355, 7.758], [3.424, 9.337, 5.502], [2.252, 0.192, 7.556], [2.692, 1.472, 5.329], [4.458, 0.77, 8.764], [8.807, 7.499, 6.649], [10.143, 7.243, 7.512], [4.354, 6.725, 5.575], [0.283, 7.872, 10.104], [8.147, 3.624, 10.327], [4.976, 2.223, 12.327], [9.003, 0.622, 8.232], [7.481, 0.161, 7.802], [10.249, 7.402, 12.649], [3.956, 5.084, 23.038], [5.106, 3.333, 23.463], [2.944, 8.634, 19.391], [5.088, 3.386, 17.768], [3.926, 6.865, 16.84], [9.998, 10.383, 16.844], [10.356, 3.343, 23.467], [2.267, 8.055, 17.501], [6.822, 2.118, 17.562], [6.796, 6.8, 19.867], [2.664, 3.341, 23.414], [8.921, 2.742, 12.766], [5.427, 5.084, 21.649], [1.433, 3.3, 19.66], [1.446, 6.832, 19.818], [5.426, 8.586, 21.646], [10.353, 10.342, 23.462], [7.905, 1.88, 19.319], [7.911, 10.34, 23.412], [7.953, 8.59, 21.455], [5.427, 1.588, 21.644], [3.053, 10.477, 13.752], [2.661, 10.338, 23.409], [1.693, 10.285, 19.871], [1.348, 1.361, 17.73], [2.705, 1.593, 21.454], [4.634, 3.288, 15.684], [2.704, 8.592, 21.45], [4.032, 1.572, 17.413], [5.103, 10.336, 23.459], [5.101, 6.834, 23.462], [6.626, 1.162, 15.167], [8.047, 2.396, 15.89], [1.292, 10.343, 21.936], [2.739, 5.028, 19.279], [7.954, 5.089, 21.457], [10.352, 6.839, 23.463], [10.237, 9.018, 18.373], [7.91, 6.843, 23.412], [9.003, 6.432, 18.386], [6.545, 3.337, 21.937], [0.252, 3.139, 17.925], [1.295, 3.343, 21.938], [6.982, 0.061, 19.582], [9.366, 3.978, 16.498], [7.956, 1.592, 21.456], [0.992, 10.069, 15.55], [7.913, 3.34, 23.414], [7.75, 5.109, 19.347], [3.954, 8.586, 23.035], [9.204, 8.589, 23.04], [0.423, 7.182, 18.028], [6.541, 6.836, 21.938], [9.207, 5.089, 23.041], [2.66, 6.841, 23.405], [3.959, 1.586, 23.038], [4.128, 10.132, 18.999], [1.048, 5.211, 15.622], [6.542, 10.338, 21.937], [0.176, 8.592, 21.65], [9.183, 3.556, 19.276], [6.619, 3.337, 19.832], [2.583, 6.439, 15.315], [3.948, 6.871, 19.006], [9.208, 1.592, 23.041], [2.834, 1.358, 19.174], [0.177, 1.595, 21.65], [2.705, 5.086, 21.452], [1.29, 6.84, 21.934], [3.917, 3.261, 19.408], [3.756, 4.91, 17.511], [0.176, 5.09, 21.648], [7.053, 3.948, 14.905], [8.097, 9.624, 16.958], [-0.145, 5.257, 14.075], [1.58, 8.457, 14.089], [6.48, 1.181, 13.126], [3.553, 8.159, 13.009], [10.102, 1.041, 13.154], [5.467, 5.888, 15.492], [1.357, 3.297, 15.982], [9.461, 1.169, 15.175], [5.734, 6.978, 11.742], [2.578, 1.494, 15.488], [1.127, 5.16, 17.816], [9.282, 1.553, 17.768], [5.79, 7.525, 13.764], [8.074, 8.569, 19.139], [5.819, 10.405, 17.094], [6.654, 4.842, 17.702], [8.118, 5.845, 16.116], [10.422, 6.91, 16.103]]}, "notes_on_the_results": {"known_limit": "Where our DFT code holds a lanthanide's 4f shell in the core, it uses pslibrary's PAW files with an added f projector. That projector was set by agreement with VASP, so a repeat in VASP isn't wholly independent. "}, "run_times": ["melt and quench of 2 cells with the learned potential PET-MAD, 64 runs (164 atoms): 2,383 to 6,488 s each on 4 vCPUs (AMD EPYC, Intel Xeon).", "r²SCAN relaxation in our DFT code, 128 runs (164 atoms): 178 to 1,226 s each on 16 vCPUs (AMD EPYC, Intel Xeon).", "HSE06 single point in our DFT code, 4 runs (164 atoms): 500 to 1,017 s each on 16 vCPUs (AMD EPYC, Intel Xeon)."]}